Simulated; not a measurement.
{"formula": "AgBr", "space_group": "Fm-3m", "property": "the elastic constants, and the bulk, shear and Young's moduli", "method": {"name": "small strains, starting from the crystal as relaxed in optB88-vdW", "program": "VASP 6.6.1", "run_in": "optB88-vdW", "as_run": ["VASP strained the relaxed crystal, in optB88-vdW."], "in_general": "The cell is strained slightly along each independent direction, its atoms are relaxed, and the elastic constants are read from the stresses, in the ground state's own method and magnetic order. The moduli are Hill's means for a dense polycrystal at 0 K. They say how a perfect crystal gives at first, and nothing of when it yields or breaks. Our DFT code, VASP or ABINIT gives the forces and stresses, and our own scripts fit the constants to them. Outside our DFT code they also relax the atoms, and they correct VASP's stress for its cutoff."}, "notes": ["VASP strained the relaxed crystal, in optB88-vdW."], "values": {"bulk_modulus_in_GPa": 45, "shear_modulus_in_GPa": 10, "Young's_modulus_in_GPa": 28}, "structure": {"cell": {"a": 5.802}, "sites": [["Ag", "4a", 0, 0, 0], ["Br", "4b", 0.5, 0.5, 0.5]], "relaxed_in": "optB88-vdW", "starting_structure": "a measured one from the Crystallography Open Database"}, "notes_on_the_results": {"notes": ["Elastic constants in GPa (atoms relaxed under strains of about 1%): C₁₁ = 67.6, C₁₂ = 33.4, C₄₄ = 6.8.", "A polycrystal, by Hill's mean: bulk modulus 44.8 GPa, shear modulus 9.9 GPa, Young's modulus 27.8 GPa, Poisson's ratio 0.40."]}, "run_times": {"this_calculation": ["The learned potential PET-OMat, finite-difference Hessian to precondition DFT's relaxation, 2 runs (2 atoms): 1 s each on 4 vCPUs (AMD EPYC).", "VASP, optB88-vdW relaxation in a fixed cell for the elastic constants, 2 runs (2 atoms, 1,024 k-points, 1 step): 33 to 36 s each on 16 vCPUs.", "Together these used 19 vCPU-minutes."]}}